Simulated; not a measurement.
{"formula": "Rb2U2VS6", "space_group": "C2/m", "property": "relaxed structure and formation energy", "method": {"name": "r²SCAN+rVV10", "program": "dft", "known_error": "On compounds of Pa to Cm in our tests, with or without rVV10, it missed over 50 measured formation enthalpies by 0.07 to 0.08 eV per atom and 147 volumes by 2.2% on average. Its competing phases and elements may have used any of our builds. Put on one zero, their energies agreed within 0.13 meV per atom in nine of ten, but about one magnetic run in fifty ended in another state."}, "notes": ["A learned potential took the relaxation's first steps, and DFT finished it. No distortion of lower symmetry was looked for, except any that an order of spins or orbitals brings, so the crystal may be unstable against one.", "The values with spin–orbit coupling rest on a further run, with no atom moved and the spins started along c. All the others leave it out. With Pa to Cm we haven't tested the coupling's effect on the formation energy against measurement, and it can differ much between functionals and between programs.", "The hull is built from a list of measured and predicted phases of these elements, in the same method. Most of those were relaxed by a learned potential and then loosely by DFT, which in a few left the potential's cell as it was.", "In our tests the cohesive energies of 22 transition metals missed by 0.4 eV per atom on average, and a compound carries its elements' errors in proportion.", "In our tests the cohesive energies of Th to Cm missed by up to 1 eV per atom.", "A label such as S1 counts that element's sites, in the structure's order.", "The formation energy is relative to bcc Rb, α-U, bcc V and orthorhombic S₈.", "Our list of phases has no other structure of this formula, so none was compared.", "A partly filled 5f shell has several states in r²SCAN, and a calculation can end in one that is up to 0.1 eV per atom above the lowest, with another gap and another ranking of the magnetic orders.", "The moments on uranium are the spins alone, without the orbital moment, which opposes the spin and is usually as large or larger. The real moments on uranium, and their order, may be quite different, or they may vanish.", "Uranium has no stable isotope, so this crystal is radioactive.", "r²SCAN+rVV10 can give a metal moments that are too large, or that the real one lacks, and can choose the wrong order."], "caution": "Some of these results are doubtful; see the notes after them.", "structure": {"cell": {"a": 6.75, "b": 11.578, "c": 8.1, "beta": 106.22}, "sites": [["Rb", "4g", 0, 0.1679, 0], ["U", "4h", 0, 0.3342, 0.5], ["V", "2c", 0, 0, 0.5], ["S", "4i", 0.254, 0, 0.3162], ["S", "8j", 0.2223, 0.1597, 0.6863]], "relaxed_in": "r²SCAN+rVV10", "before_relaxation": {"source": "a calculated one from the Alexandria database", "space_group": "C2/m", "cell": {"a": 6.724, "b": 11.513, "c": 8.222, "beta": 105.85}, "sites": [["Rb", "4g", 0, 0.169, 0], ["U", "4h", 0, 0.3341, 0.5], ["V", "2c", 0, 0, 0.5], ["S", "4i", 0.25, 0, 0.3174], ["S", "8j", 0.2199, 0.1576, 0.683]]}}, "values": {"formation_energy_eV_per_atom": -1.651, "energy_above_hull_meV_per_atom": 34, "cohesive_energy_eV_per_atom": 5.02, "band_gap_eV": 0.0, "states_at_fermi_level_per_eV_per_atom": 0.17, "unenhanced_sommerfeld_coefficient_mJ_per_K2_per_mol_of_atoms": 0.41, "density_g_per_cm3": 4.86, "volume_Å3_per_atom": 27.63, "magnetic_order": "ferromagnetic", "kind_of_order_is_decided_in_this_method": false, "net_moment_μB_per_formula_unit": 7.0, "formation_energy_with_spin_orbit_eV_per_atom": -1.655, "band_gap_with_spin_orbit_eV": 0.0, "states_at_fermi_level_with_spin_orbit_per_eV_per_atom": 0.2, "dimensions_of_bonding": 3, "is_polar": false, "nearest_neighbours_Å": {"V–S": 2.57, "U–S": 2.7, "Rb–S": 3.29}, "neighbours": {"Rb": "6 S (4 at 3.29 and 2 at 3.36 Å)", "U": "6 S (2 at 2.70, 2 at 2.71 and 2 at 2.72 Å) [US₆ octahedron, angles 83 to 95°]", "V": "6 S (2 at 2.57 and 4 at 2.59 Å) [VS₆ octahedron]", "S1": "1 V at 2.57 Å, 2 U at 2.70 Å and 2 Rb at 3.29 Å", "S2": "1 V at 2.59 Å, 2 U at 2.71 and 2.72 Å and 2 Rb at 3.29 and 3.36 Å"}, "shortest_distances_of_other_pairs_Å": {"U–U": 3.84, "U–V": 3.87, "Rb–Rb": 3.87}, "lowest_mixture_of_other_formulas": [{"formula": "Rb2US3", "space_group": "C2/m", "share_of_atoms": 0.545, "formation_energy_eV_per_atom": -1.705, "structure_is_by_analogy": true}, {"formula": "UVS3", "space_group": "Pnma", "share_of_atoms": 0.455, "formation_energy_eV_per_atom": -1.661, "structure_is_from": "the Materials Project"}], "energy_above_that_mixture_meV_per_atom": 34}, "notes_on_the_results": {"notes": ["The states at the Fermi level are averaged over about 0.1 eV. Its bands overlap so little that this average may be what gives it most of them, so they and the Sommerfeld coefficient are only rough.", "Through its 6 S, U shares edges with 3 U and 3 V. Through its 6 S, V shares edges with 6 U. That count leaves out Rb.", "The magnetic order is undecided, since the lowest states are too close to rank with confidence.", "Any gap is under 0.05 eV, as the valence and conduction bands touch or nearly do. r²SCAN puts the filled 5f levels of uranium too high and the empty ones too low, which can close a gap, and then makes its magnetic order unreliable.", "With spin–orbit coupling any gap is at most 0.02 eV.", "Its bands, in r²SCAN+rVV10, touch or overlap only slightly, and that functional can close a real gap."]}, "run_times": {"relaxation_and_ground_state": ["The learned potential PET-OMat, first guess at the structure, which DFT may not use (11 atoms): 5 s on 4 vCPUs (AMD EPYC).", "r²SCAN+rVV10 single point, 2 runs (11 atoms): 11 s (108 k-points, light settings) and 15 s (30 k-points, spin-polarised) on 4 vCPUs (Intel Xeon).", "r²SCAN+rVV10 single point, 20 runs (spin-polarised): from 10 s (11 atoms, 144 k-points, light settings) to 4.5 min (44 atoms, 128 k-points) on 16 vCPUs, summing to 13 min.", "r²SCAN+rVV10 relaxation, 3 runs (spin-polarised): from 96 s (11 atoms, 180 k-points, 2 steps) to 7.5 min (44 atoms, 18 k-points, 7 steps) on 16 vCPUs, summing to 12 min.", "r²SCAN+rVV10 single point with band energies, 4 runs (11 atoms, 8×8×8 k-mesh, spin-polarised): from 35 s (bands at 52 k-points) to 64 s (bands at 227 k-points) on 16 vCPUs, summing to 3.4 min.", "r²SCAN+rVV10 single point with density of states (11 atoms, 63 k-points, 504-point k-mesh for the density of states, spin-polarised): 65 s on 16 vCPUs (Intel Xeon).", "r²SCAN+rVV10+SOC single point with density of states (11 atoms, 63 k-points, 504-point k-mesh for the density of states): 8.0 min on 16 vCPUs (Intel Xeon).", "r²SCAN+rVV10+SOC single point with band energies (11 atoms, 63 k-points, bands at 17 k-points): 32 s on 16 vCPUs (Intel Xeon).", "Together these used 10 vCPU-hours."]}}